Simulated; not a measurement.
{"formula": "TlCl", "space_group": "Pm-3m", "property": "a first look at the mean thermal expansion and, from orthorhombic up, each axis's", "method": {"name": "quasi-harmonic phonons in a learned potential, starting from the crystal as relaxed in r²SCAN+rVV10", "program": "the learned potential PET-MAD", "settings": {"potential": "PET-MAD"}, "in_general": "The potential, not DFT, relaxes the crystal, whose phonons are calculated with it pulled and pushed. Grüneisen's relation gives the expansion, at the volume of 0 K. A potential's phonons can change erratically with strain. Which axis expands most is often wrong. The potential gives the forces and stresses. Our own scripts relax the crystal and take its compliance and force constants by finite differences, phonopy interpolates those, and the scripts sum over the modes."}, "caution": "Some of these results are doubtful; see the notes after them.", "structure": {"cell": {"a": 3.794}, "sites": [["Tl", "1a", 0, 0, 0], ["Cl", "1b", 0.5, 0.5, 0.5]], "relaxed_in": "r²SCAN+rVV10", "starting_structure": "a measured one from the Crystallography Open Database"}, "values": {"mean_linear_thermal_expansion_at_300_K_by_a_learned_potential_in_10⁻⁶/K": null, "mean_linear_thermal_expansion_from_300_to_1000_K_by_a_learned_potential_in_10⁻⁶/K": null, "mean_Grüneisen_parameter_at_300_K_by_a_learned_potential": null, "thermal_pressure_coefficient_at_300_K_by_a_learned_potential_in_MPa/K": null, "Reuss_bulk_modulus_at_300_K_by_a_learned_potential_in_GPa": null, "heat_capacity_at_constant_pressure_at_300_K_by_a_learned_potential_in_J/(K·mol_of_atoms)": null, "thermal_expansion_along_a_at_300_K_by_a_learned_potential_in_10⁻⁶/K": null, "thermal_expansion_along_b_at_300_K_by_a_learned_potential_in_10⁻⁶/K": null, "thermal_expansion_along_c_at_300_K_by_a_learned_potential_in_10⁻⁶/K": null}, "notes_on_the_results": {"notes": ["Thermal expansion, quasi-harmonic to first order, in the learned potential PET-MAD, which learned r²SCAN: not settled, since on a structure that the potential relaxed and DFT didn't, the crystal's phonons, averaged over its pulls and pushes, have an imaginary mode of 8i cm⁻¹ at q = (0.47, 0.47, 0.03), which has 100% of its kinetic energy on Tl. It may be unstable, or turn so under a slight strain, but a potential can also invent such a mode. Here q is in the reciprocal axes of the conventional cell."]}, "run_times": {"this_calculation": ["The learned potential PET-MAD, relaxation (2 atoms): 13 s on 4 vCPUs (AMD EPYC).", "The learned potential PET-MAD, relaxation, and quasi-harmonic phonons in supercells (2-atom unit cell): 36 s on 4 vCPUs (AMD EPYC).", "Together these used 3.3 vCPU-minutes."]}}